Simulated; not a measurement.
{"formula": "LaMgFeSnO6", "space_group": "Pc", "property": "band gap and magnetic moments under pressure", "method": {"name": "r²SCAN+U (U = 2.5 eV on Fe), from cells of slightly less and more volume with the shape and atoms relaxed, at 0 K", "program": "dft", "known_error": "In our tests of r²SCAN on nine mostly stiff crystals without moments, the gap's dE/d ln V was on average 1.0 eV from the measured one and its dE/dP 7 meV per GPa, though a soft crystal's error per GPa can be many times that, and those tests say nothing of a magnet's slopes."}, "notes": ["The slopes leave out spin–orbit coupling, which can change them.", "The remaining notes are on the crystal's structure and ground state.", "In our tests on oxides, the gap in r²SCAN with a U missed measured ones by 0.5 eV on average, and was about as often too wide as too narrow.", "r²SCAN+U can choose the wrong magnetic order, or give one to a crystal that really has none."], "caution": "Some of these results are doubtful; see the notes after them.", "values": {"gap_slope_with_pressure_meV_per_GPa": 5.5, "gap_slope_with_log_volume_eV": -0.95, "least_direct_gap_slope_with_log_volume_eV": -1.2, "log_moment_slope_with_log_volume": 0.02, "hydrostatic_bulk_modulus_GPa": 172}, "structure": {"cell": {"a": 5.405, "b": 5.596, "c": 9.48, "beta": 124.35}, "sites": [["Mg", "2a", 0, 0.1913, 0], ["La", "2a", 0.4612, 0.2876, 0.501], ["Fe", "2a", 0.2233, 0.2485, 0.7524], ["Sn", "2a", 0.7206, 0.2502, 0.2487], ["O", "2a", 0.0637, 0.0188, 0.3159], ["O", "2a", 0.3434, 0.4438, 0.1882], ["O", "2a", 0.4347, 0.0279, 0.6902], ["O", "2a", 0.6148, 0.2788, 1.001], ["O", "2a", 0.8828, 0.1944, 0.5035], ["O", "2a", 0.9737, 0.442, 0.8148]], "relaxed_in": "r²SCAN+U (U = 2.5 eV on Fe)", "starting_structure": "a guess, made by putting other elements into a known structure and scaling its cell"}, "ground_state": {"method": "r²SCAN+U", "program": "dft", "energy_above_hull_meV_per_atom": 133, "band_gap_eV": 2.75, "band_gap_with_spin_orbit_eV": 2.74, "magnetic_order": "antiferromagnetic"}, "notes_on_the_results": {"notes": ["With 2% less and more volume (steps of 0.02 in ln V), and the shape and atoms relaxed, in the same magnetic order, the pressure changes by +3.60 and −3.30 GPa, which is a bulk modulus of 172 GPa. Each 1% of volume changes a by 0.30%, b by 0.29% and c by 0.37%, and the angles too.", "The r²SCAN+U gap changes by +17 meV when squeezed and by −21 meV when stretched, so dE/d ln V is −0.95 eV and dE/dP is 5.5 meV per GPa.", "The least direct gap changes by +22 meV when squeezed and by −26 meV when stretched, so its dE/d ln V is −1.20 eV and its dE/dP is 6.9 meV per GPa.", "The integral of the spin density's size, which is 0.50 μB per atom, changes by −0.03% when squeezed and by +0.03% when stretched, so d ln m/d ln V is 0.02.", "A slope of under 1 eV in the volume is within the method's error, so even its sign is unsure."]}, "run_times": {"this_property": ["r²SCAN+U relaxation in a fixed cell, 7 runs (40 atoms, 100 k-points, spin-polarised): from 80 s (2 steps) to 2.6 min (5 steps) on 16 vCPUs (AMD EPYC), summing to 15 min.", "r²SCAN+U single point with band energies, 3 runs (40 atoms, 100 k-points, spin-polarised): from 73 s (bands at 36 k-points) to 97 s (bands at 52 k-points) on 16 vCPUs (AMD EPYC), summing to 4.2 min.", "Together these used 5.1 vCPU-hours."]}}